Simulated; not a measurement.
{"material": "amorphous Hf₅₄Si₃₆Al₁₀ oxide", "nominal_atomic_percent": {"Al": 3.39, "Hf": 18.31, "O": 66.1, "Si": 12.2}, "how_its_cells_were_made": "The learned potential PET-MAD-S 1.6 cooled 6 melts of about 100 atoms (starting temperature 4100 to 4500 K) at 91 to 99 K/ps, with its pressure corrected to DFT's, to 45% of their starting temperature, and then to 300 K in a few ps. VASP, in r²SCAN+rVV10 without spin, then relaxed each glass's atoms and volume at 0 K. Springs kept the hot anions from pairing. So fast a quench leaves more disorder than a real glass has, and the composition may really crystallise or unmix.", "cell": "Number 5 of 6. One cell's values scatter about the glass's.", "atoms_in_the_cell": {"Al": 4, "Hf": 18, "O": 66, "Si": 12}, "structure": {"method": "A learned potential's quench, last relaxed in r²SCAN+rVV10 by our DFT code.", "cubic_cell_side_angstrom": 10.748, "positions_angstrom": {"Al": [[0.2, 3.74, 4.04], [3.4, 5.01, 6.53], [7.96, 2.99, 2.82], [8.08, 1.26, 7.01]], "Hf": [[6.26, 0.33, 1.44], [5.99, 5.77, 4.22], [1.74, 10.31, 7.47], [8.66, 1.39, 10.4], [6.79, 0.12, 4.67], [6.31, 8.93, 7.46], [2.55, 5.37, 9.55], [10.12, 10.23, 4.42], [1.29, 2.58, 9.67], [8.13, 4.0, 5.72], [1.2, 1.2, 2.33], [3.44, 7.79, 5.43], [4.99, 1.99, 6.85], [0.3, 7.26, 6.63], [10.17, 3.98, 0.99], [6.25, 5.29, 8.24], [7.1, 8.46, 10.42], [5.06, 2.74, 10.11]], "O": [[2.97, 5.22, 2.66], [9.77, 8.06, 5.22], [9.53, 2.41, 6.71], [10.03, 2.89, 10.06], [1.5, 1.31, 0.4], [5.71, 3.35, 8.26], [10.25, 1.0, 3.36], [2.85, 10.07, 9.11], [4.6, 1.18, 8.72], [8.03, 4.46, 1.66], [8.14, 9.31, 8.57], [6.63, 7.23, 8.75], [1.72, 8.7, 6.23], [9.93, 6.53, 8.33], [10.1, 0.1, 9.69], [2.05, 7.45, 3.81], [0.57, 4.32, 8.3], [6.33, 0.1, 6.78], [6.69, 1.98, 0.34], [3.74, 3.35, 6.31], [3.74, 5.88, 0.25], [9.21, 3.48, 4.07], [7.38, 6.83, 0.69], [5.59, 10.07, 3.16], [7.08, 8.59, 5.6], [4.5, 0.54, 0.34], [8.33, 4.47, 8.0], [5.52, 9.54, 9.35], [2.65, 1.14, 3.65], [7.13, 1.37, 3.07], [3.53, 9.58, 4.5], [0.41, 5.41, 3.51], [4.12, 5.56, 8.1], [9.84, 5.75, 0.1], [7.79, 10.3, 0.46], [5.59, 5.4, 2.05], [4.25, 5.88, 5.26], [8.35, 9.4, 3.6], [6.27, 4.68, 10.33], [0.97, 3.01, 5.41], [4.53, 8.37, 6.91], [3.17, 0.55, 6.39], [4.25, 3.37, 1.13], [0.72, 3.14, 2.46], [0.89, 9.7, 2.83], [9.07, 2.3, 1.51], [1.1, 1.59, 7.85], [6.83, 3.99, 4.01], [6.68, 5.42, 6.21], [7.0, 2.37, 6.09], [8.61, 0.21, 5.63], [1.29, 6.95, 9.57], [9.69, 8.27, 10.24], [5.72, 8.84, 1.13], [7.77, 6.68, 3.95], [1.28, 7.21, 1.64], [0.46, 0.39, 5.9], [3.13, 3.36, 9.37], [1.31, 4.31, 0.13], [9.93, 5.3, 6.21], [10.74, 9.04, 7.9], [7.84, 1.43, 8.68], [3.32, 8.94, 1.93], [4.98, 1.14, 4.85], [2.01, 6.19, 6.44], [4.95, 7.56, 3.57]], "Si": [[0.33, 1.97, 6.43], [1.88, 8.5, 2.49], [4.07, 4.91, 1.49], [9.89, 4.91, 7.82], [3.52, 0.41, 4.78], [4.3, 10.59, 9.61], [1.65, 6.13, 2.85], [4.84, 8.76, 2.51], [10.46, 6.86, 9.92], [6.89, 5.34, 0.95], [8.23, 8.07, 4.56], [9.67, 9.45, 9.07]]}}, "density": {"method": "The volume that VASP's r²SCAN+rVV10 gave after the learned potential's quench.", "known_error": "It was 4% from the measured density (root mean square) in 45 oxide glasses and dense films.", "g_per_cm3": 6.3}, "thermal_conductivity": {"method": "Calculated by the harmonic theory of Allen and Feldman, in r²SCAN+rVV10 without spin, by our plane-wave PAW DFT code. That relaxed the cell's atoms again at its volume, to 0.003 eV/Å, and found its force constants by perturbation theory, at 500 eV and Γ. They were interpolated to 4×4×4 wavevectors, with the long-ranged forces of the Born charges. A mode's diffusivity sums its couplings to the others by the heat flux, and we gave that sum's delta function a Gaussian's standard deviation of 1.3 meV, which is four spacings of the lower half of the modes. The modes have Bose–Einstein statistics, and the structure is frozen at every temperature. Anharmonicity, the long free paths of sound waves, any electrons' heat and a film's interfaces are left out.", "known_error": "It usually reads low, and it failed its check on films. For about 55 bulk oxide glasses at room temperature, it gave a median 0.8 of the measured value, and 0.65 to 1.1 for eight in ten. About a quarter of those were measured as diffusivities, which we multiplied by our own heat capacities. For 19 oxide and nitride films the median was 0.8 too, but that range was 0.5 to 1.6, and it predicted the changes between one laboratory's films no better than assuming none. In–Zn and In–Ga–Zn oxides read 0.45 to 0.75, and no oxide of Hf or Zr could be checked. Other temperatures are nearly unchecked, and the cold values can be much lower still, as Si₃N₄'s was at 100 K.", "at_300_k_w_per_m_k": 0.649, "along_x_y_and_z_at_300_k_w_per_m_k": [0.685, 0.667, 0.594], "by_temperature_w_per_m_k": {"100 K": 0.32, "150 K": 0.44, "200 K": 0.53, "250 K": 0.598, "300 K": 0.649, "400 K": 0.717, "500 K": 0.758, "600 K": 0.784}}, "dielectric_response": {"method": "Perturbation theory in r²SCAN+rVV10 by our DFT code, on a shifted 2×2×2 mesh, with the ions' part from the harmonic modes at Γ. One soft mode can dominate that part in a cell.", "known_error": "These weren't themselves checked against measurements. In 356 oxide cells both constants were a median 2% above those of a method in VASP, whose static constant erred by about 25% against measured oxides. That one was 1.6 to 1.8 times too high for five of nine films with much La or Zr, and only 0.4 to 0.6 of the four highest measured constants, those of Nb₂O₅, SrTa₂O₆, LaLuO₃ and a bismuth borate.", "electronic_dielectric_constant": 3.42, "static_dielectric_constant": 11.6, "mean_born_charges_e": {"Al": 3.0, "Hf": 4.74, "O": -2.1, "Si": 3.43}}, "run_times": ["r²SCAN+rVV10 relaxation, perturbation theory with a field and Allen–Feldman sums in our DFT code (100 atoms): 631 s on 16 vCPUs (AMD EPYC)."]}